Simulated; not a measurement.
{"formula": "Li2SiO3", "space_group": "Cmc2_1", "property": "relaxed structure and ground state", "method": {"name": "r²SCAN", "program": "VASP 6.6.1", "in_general": "The crystal is relaxed with density functional theory in VASP, a plane-wave PAW code, using r²SCAN, a meta-GGA functional, with spin. DFT starts from a learned potential's guess (PET-MAD or PET-OMat) where that lies near the starting structure, and from the starting structure too where the guess goes far. A few collinear magnetic orders are tried wherever a moment survives, and the relaxation keeps the starting symmetry unless such an order lowers it. All this is at 0 K, for perfectly ordered crystals, without zero-point energy, spin–orbit coupling, a Hubbard U or long-range dispersion forces. VASP gives the energies, forces and stresses, and our own optimiser moves the atoms and the cell, with the stress corrected for the finite cutoff."}, "values": {"volume_Å3_per_atom": 9.77, "density_g_per_cm3": 2.55, "formation_energy_eV_per_atom": -2.735, "cohesive_energy_eV_per_atom": 5.44, "band_gap_eV": 6.05, "least_direct_gap_eV": 6.36, "magnetic_order": "none"}, "structure": {"cell": {"a": 9.36, "b": 5.372, "c": 4.661}, "sites": [["Li", "8b", 0.1735, 0.1565, 0], ["Si", "4a", 0, 0.3283, 0.4973], ["O", "4a", 0, 0.3844, 0.8521], ["O", "8b", 0.1451, 0.1905, 0.4143]], "relaxed_in": "r²SCAN", "starting_structure": "a measured one from the Crystallography Open Database", "before_relaxation": {"space_group": "Cmc2_1", "cell": {"a": 9.394, "b": 5.404, "c": 4.649}, "sites": [["Li", "8b", 0.1737, 0.1551, 0], ["Si", "4a", 0, 0.3297, 0.4936], ["O", "4a", 0, 0.3857, 0.8485], ["O", "8b", 0.1446, 0.1923, 0.4132]]}}, "measured": ["Measured at 298 K: a = 9.394 Å, b = 5.404 Å and c = 4.649 Å (Arima et al., Journal of the Ceramic Society of Japan, 2023; COD 1572506). The relaxed volume is 0.7% smaller. In the measured cell, the relaxed fractional coordinates put every atom within 0.02 Å of its measured place."], "notes_on_the_results": {"notes": ["Relaxed Li₂SiO₃: space group Cmc2_1, 12 atoms in the primitive cell, 9.77 Å³ per atom, 2.55 g/cm³", "Neighbours: Li has 4 O at 1.92 to 2.15 Å [LiO₄ tetrahedron, uneven bonds, angles 99 to 119°; 1 more O at 2.75 Å]. Si has 4 O (2 at 1.59, 1 at 1.68 and 1 at 1.69 Å) [SiO₄ tetrahedron, angles 103 to 117°]. O1 has 2 Si at 1.68 and 1.69 Å (124° apart) and 2 Li at 2.15 Å. O2 has 1 Si at 1.59 Å and 3 Li (1 at 1.92, 1 at 1.93 and 1 at 1.96 Å). The shortest Li–Li distance is 2.87 Å, Si–Si 2.97 Å and Li–Si 2.98 Å.", "Formation energy: −2.735 eV per atom, from bcc Li (space group Im-3m), Si (space group Fd-3m) and O₂ molecules.", "Cohesive energy: 5.44 eV per atom, from free atoms. The elements' own are Li 1.58, Si 4.67, O 2.81.", "Magnetism: no moments survive from a start with parallel spins.", "Band gap (r²SCAN): 6.05 eV, indirect, from the zone-boundary point k = (0, 0, 0.5) to Γ. The least direct gap is 6.36 eV, at Γ. Here k is in the reciprocal axes of the conventional cell."]}, "run_times": {"this_calculation": ["VASP, r²SCAN single point, 2 runs (12 atoms): 2.2 min (48 k-points, spin-polarised, light settings) and 2.3 min (200 k-points) on 4 vCPUs (Intel Xeon).", "The learned potential PET-OMat, finite-difference Hessian to precondition DFT's relaxation (12 atoms): 12 s on 4 vCPUs (AMD EPYC).", "VASP, r²SCAN relaxation (12 atoms, 48 k-points, 2 steps): 2.3 min on 4 vCPUs (Intel Xeon).", "VASP, r²SCAN single point with band energies (12 atoms, 96 k-points, bands at 137 k-points): 4.5 min on 4 vCPUs (Intel Xeon).", "Together these used 46 vCPU-minutes."]}}